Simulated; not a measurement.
{"formula": "CaMg(PO4)F", "space_group": "C2/c", "property": "relaxed structure and formation energy", "method": {"name": "r²SCAN", "program": "dft", "known_error": "On oxides and halides in our tests, it missed measured formation enthalpies by 0.07 eV per atom and volumes by 1% on average. Its competing phases and elements may have used any of our builds. Put on one zero, their energies agreed within 0.13 meV per atom in nine of ten, but about one magnetic run in fifty ended in another state."}, "notes": ["A learned potential took the relaxation's first steps, and DFT finished it. No distortion of lower symmetry was looked for, except any that an order of spins or orbitals brings, so the crystal may be unstable against one.", "The hull is built from a list of measured and predicted phases of these elements, in the same method. Most of those were relaxed by a learned potential and then loosely by DFT, which in a few left the potential's cell as it was.", "A label such as O1 counts that element's sites, in the structure's order.", "Our list of phases has no other structure of this formula, so none was compared.", "The relaxed crystal is itself among the listed phases, one from the Materials Project.", "The gap in r²SCAN is typically 20 to 30% too narrow, by our tests."], "structure": {"cell": {"a": 6.517, "b": 8.733, "c": 6.918, "beta": 112.48}, "sites": [["Ca", "4e", 0, 0.337, 0.25], ["Mg", "4a", 0, 0, 0], ["P", "4e", 0, 0.679, 0.25], ["O", "8f", 0.1083, 0.2197, 0.6312], ["O", "8f", 0.1707, 0.4279, 0.9097], ["F", "4e", 0, 0.0838, 0.25]], "relaxed_in": "r²SCAN", "before_relaxation": {"source": "a calculated one from the Materials Project", "space_group": "C2/c", "cell": {"a": 6.607, "b": 8.795, "c": 7.054, "beta": 112.35}, "sites": [["Ca", "4e", 0, 0.3372, 0.25], ["Mg", "4a", 0, 0, 0], ["P", "4e", 0, 0.6791, 0.25], ["O", "8f", 0.1078, 0.2194, 0.6324], ["O", "8f", 0.1696, 0.4283, 0.9065], ["F", "4e", 0, 0.0834, 0.25]]}}, "values": {"formation_energy_eV_per_atom": -3.23, "energy_above_hull_meV_per_atom": 0, "cohesive_energy_eV_per_atom": 5.66, "band_gap_eV": 6.59, "gap_is_direct": true, "least_direct_gap_eV": 6.59, "density_g_per_cm3": 3.26, "volume_Å3_per_atom": 11.37, "magnetic_order": "none", "dimensions_of_bonding": 3, "is_polar": false, "nearest_neighbours_Å": {"P–O": 1.55, "Mg–F": 1.88, "Ca–F": 2.21}, "neighbours": {"Ca": "1 F at 2.21 Å and 8 O (6 at 2.39 to 2.66 and 2 at 3.07 Å) [2 more O at 3.60 Å]", "Mg": "2 F at 1.88 Å (180° apart) and 4 O (2 at 2.09 and 2 at 2.12 Å) [MgF₂O₄ octahedron, angles 86 to 94°]", "P": "4 O at 1.55 Å", "O1": "1 P at 1.55 Å, 1 Mg at 2.12 Å and 2 Ca at 2.41 and 2.66 Å", "O2": "1 P at 1.55 Å, 1 Mg at 2.09 Å and 2 Ca at 2.39 and 3.07 Å", "F": "2 Mg at 1.88 Å (134° apart) and 1 Ca at 2.21 Å"}, "shortest_distances_of_other_pairs_Å": {"Ca–P": 2.99, "Ca–Mg": 3.37, "Mg–Mg": 3.46}, "lowest_mixture_of_other_formulas": [{"formula": "Ca5(PO4)3F", "space_group": "P6_3/m", "share_of_atoms": 0.525, "formation_energy_eV_per_atom": -3.257, "structure_is_from": "the Materials Project"}, {"formula": "Mg2(PO4)F", "space_group": "P2_1/c", "share_of_atoms": 0.4, "formation_energy_eV_per_atom": -3.066, "structure_is_from": "the Materials Project"}, {"formula": "MgF2", "space_group": "P4_2/mnm", "share_of_atoms": 0.075, "formation_energy_eV_per_atom": -3.835, "structure_is_from": "the Materials Project"}], "energy_above_that_mixture_meV_per_atom": -6}, "measured": ["Measured: density 3.27 g/cm³ (isokite).", "Measured: density 3.29 g/cm³ (isokite, measured specific gravity).", "Measured: density 3.32 g/cm³ (isokite, natural mineral, about 1.6 wt% SrO)."], "notes_on_the_results": {"notes": ["Through its 8 O and 1 F, Ca shares edges with 4 Ca, 4 Mg and 3 P, and corners with 2 Mg and 2 P. Through its 4 O and 2 F, Mg shares edges with 4 Ca, and corners with 2 Ca, 2 Mg (Mg–F–Mg 134°) and 4 P. Through its 4 O, P shares edges with 3 Ca, and corners with 2 Ca and 4 Mg.", "The formation energy is relative to fcc Ca, hcp Mg, black P (measured enthalpies usually start from red P or else from white P, which lies higher), O₂ molecules and F₂ molecules.", "No moments survive from a start with parallel spins.", "The band gap is direct, at Γ."]}, "run_times": {"relaxation_and_ground_state": ["The learned potential PET-MAD, first guess at the structure, which DFT may not use (16 atoms): 14 s on 4 vCPUs (AMD EPYC).", "r²SCAN single point (16 atoms, 48 k-points, spin-polarised): 12 s on 4 vCPUs (AMD EPYC).", "r²SCAN single point (16 atoms, 245 k-points): 6 s on 16 vCPUs (AMD EPYC).", "r²SCAN relaxation (16 atoms, 48 k-points, 5 steps): 6 s on 16 vCPUs (AMD EPYC).", "r²SCAN single point with band energies (16 atoms, 48 k-points, bands at 108 k-points): 7 s on 16 vCPUs (AMD EPYC).", "r²SCAN single point with band energies (16 atoms, 48 k-points, bands at 5 k-points): 6 s on 4 vCPUs (AMD EPYC).", "Together these used 7.2 vCPU-minutes."]}}